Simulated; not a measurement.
{"formula": "Ag3RhF6", "space_group": "C2/m", "property": "elastic stiffness", "method": {"name": "r²SCAN, from the stresses under strains of about 1% with the atoms relaxed, at 0 K", "program": "dft", "known_error": "In our tests of r²SCAN on semiconductors and insulators without moments, the bulk modulus was typically 6% from the measured one (167 crystals), and the shear modulus 4%, mostly too high (57)."}, "notes": ["The constants are the independent ones, in Voigt's notation, with x along a and y in the plane of a and b.", "The first three moduli are a polycrystal's, as Hill's means of Reuss's and Voigt's bounds, and they give the sound speeds and the Debye temperature. The hydrostatic bulk modulus is a single crystal's, in the limit of zero pressure. The minimum conductivity is Cahill's estimate of what vibrations alone would carry in the same solid fully disordered, at high temperature, and isn't the crystal's.", "An elastically stable crystal can still have unstable vibrations.", "The remaining notes are on the crystal's structure and ground state.", "r²SCAN puts Cu's and Ag's filled d levels too high, so such a compound's gap is typically 1 to 2 eV too narrow, and can close."], "caution": "Some of these results are doubtful; see the notes after them.", "structure": {"cell": {"a": 9.746, "b": 5.559, "c": 6.318, "beta": 126.3}, "sites": [["Ag", "2a", 0, 0, 0], ["Ag", "4i", 0.3005, 0, 0.8139], ["Rh", "2d", 0, 0.5, 0.5], ["F", "4i", 0.2717, 0, 0.4261], ["F", "8j", 0.0796, 0.2585, 0.7804]], "relaxed_in": "r²SCAN", "starting_structure": "a calculated one from the Alexandria database"}, "values": {"bulk_modulus_GPa": 63.5, "shear_modulus_GPa": 11.4, "young_modulus_GPa": 32.4, "poisson_ratio": 0.42, "elastically_stable": true, "elastic_constants_GPa": {"C11": 82.6, "C12": 52.6, "C13": 83.2, "C22": 67.2, "C23": 56.4, "C33": 140, "C44": 5.7, "C55": 25.3, "C66": 10.0, "C15": -20.1, "C25": -13.3, "C35": -17.1, "C46": -4.1}, "density_g_per_cm3": 6.51, "hydrostatic_bulk_modulus_GPa": 52.2, "bulk_modulus_bounds_GPa": [52.2, 74.9], "shear_modulus_bounds_GPa": [8.2, 14.7], "universal_anisotropy_index": 4.4, "bulk_over_shear_modulus": 5.55, "young_moduli_along_x_y_z_GPa": [22.6, 33.5, 54.9], "linear_compressibilities_along_x_y_z_per_TPa": [9.58, 11.1, -1.51], "longitudinal_sound_speed_km_per_s": 3.48, "transverse_sound_speed_km_per_s": 1.33, "mean_sound_speed_km_per_s": 1.5, "debye_temperature_K": 187, "minimum_lattice_thermal_conductivity_W_per_m_K": 0.59}, "ground_state": {"method": "r²SCAN", "program": "dft", "energy_above_hull_meV_per_atom": 0, "magnetic_order": "none"}, "notes_on_the_results": {"notes": ["The crystal is so anisotropic that its polycrystal's moduli are only a rough guide."]}, "run_times": {"this_property": ["r²SCAN relaxation in a fixed cell for the elastic constants, 9 runs (10 atoms, 144 k-points): from 6 s (1 step) to 15 s (5 steps) on 16 vCPUs (AMD EPYC), summing to 96 s."]}}